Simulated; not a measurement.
{"formula": "SbI2F6", "space_group": "P-1", "property": "Bader charges", "method": {"name": "r²SCAN+rVV10, with Bader's analysis of the density", "program": "our DFT code", "known_error": "In our tests on over 100 crystals, our DFT code's and VASP's mean charges of an element differed by 0.01 e in the median, and by about 0.3 e at most, in perchlorates, where our DFT code's match a calculation with all the electrons."}, "notes": ["A Bader charge is not an oxidation state: in a salt it's usually smaller, and in an alloy it also counts how the atoms share the space.", "Our own script averages the atoms' charges, and gives any maximum of the density on a bond between two like atoms of a non-metal or metalloid to those atoms.", "The values leave out spin–orbit coupling."], "caution": "The crystal's structure or ground state is in some doubt; see the notes after the results.", "values": {"mean_charges_e": {"Sb": 3.39, "I": 0.47, "F": -0.72}, "mean_basin_volumes_Å3": {"Sb": 8.2, "I": 35.4, "F": 15.8}}, "structure": {"cell": {"a": 5.728, "b": 7.855, "c": 8.159, "alpha": 76.94, "beta": 78.95, "gamma": 80.41}, "sites": [["Sb", "2i", 0.0614, 0.2004, 0.1789], ["I", "2i", 0.3829, 0.6115, 0.2683], ["I", "2i", 0.3813, 0.2532, 0.5616], ["F", "2i", 0.0599, 0.6699, 0.0186], ["F", "2i", 0.0798, 0.6223, 0.6945], ["F", "2i", 0.189, 0.0758, 0.3797], ["F", "2i", 0.2168, 0.9129, 0.7455], ["F", "2i", 0.2207, 0.02, 0.0654], ["F", "2i", 0.3384, 0.3192, 0.1162]], "relaxed_in": "r²SCAN+rVV10", "starting_structure": "a calculated one from the Materials Project"}, "ground_state": {"method": "r²SCAN+rVV10", "program": "our DFT code", "energy_above_hull_meV_per_atom": 0, "magnetic_order": "none"}, "notes_on_the_results": {"notes": ["The remaining notes are on the crystal's structure and ground state.", "An estimate puts this formula's other structure higher. It rests on a stored DFT result in VASP's r²SCAN+rVV10, shifted by a fit to the scale of our DFT code's r²SCAN+rVV10. Only the shift depends on a structure that a learned potential relaxed.", "In our tests on crystals of molecules, so narrow a gap in r²SCAN+rVV10 was typically 25 to 40% narrower than HSE06's, which may itself be too narrow."]}, "run_times": {"this_property": ["Our DFT code, r²SCAN+rVV10 single point with Bader charges (18 atoms, 140 k-points): 26 s on 16 vCPUs (AMD EPYC)."]}}